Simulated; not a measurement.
{"formula": "Ti3AuC", "space_group": "Pm-3m", "property": "optical response and colour of a metal", "method": {"name": "r²SCAN", "program": "dft", "known_error": "In our tests on 21 metals, its reflectance near 633 nm missed the measured one by 4 percentage points in the median, but by 19 to 28 in copper, TiN and AuAl₂, and in an earlier test by 38 in VN."}, "notes": ["The spectrum is that of independent particles, without local fields or spin–orbit coupling. The free electrons' damping isn't calculated, but taken as 0.1 eV. The transitions between bands are smeared by 0.1 eV, and their lifetimes, which would smooth peaks and dips, are left out.", "A reflectance is a flat surface's at normal incidence, and the colour is that of its mirror reflection in daylight. They and ε are means over polarisations. The film is free-standing and has that mean ε, and the sunlight is AM1.5G. The sphere is far smaller than the wavelength, and a value for a range is a mean over photon energy. The dip is the lowest clear local minimum from 390 to 750 nm, and its place is only rough.", "r²SCAN puts the filled d bands of Au too high, so any transitions from them begin too low, in a true metal by some tenths of an eV.", "The lowest plasmon is taken as the first energy at which ε₁ rises through zero with an ε₂ under 2, or under 5 if that zero is sharp. The strongest peak of energy loss can lie far higher. Over 8 eV ε₁ often grazes zero, so the plasmon can be many eV wide, and another zero could have counted. Its energy hasn't been tested against measurement."], "values": {"unscreened_plasma_energy_of_free_electrons_eV": 2.86, "lowest_plasmon_eV": 11.01, "interband_onset_eV": null, "reflectance_percent": {"450 nm": 43, "550 nm": 53, "633 nm": 56, "650 nm": 55}, "permittivity_at_633_nm": {"ε1": 13, "ε2": 30}, "dip_in_reflectance": {"wavelength_nm": 450, "reflectance_percent": 43}, "interband_ε2": {"0.5 eV": 12, "0.75 eV": 12, "1 eV": 24, "1.25 eV": 24, "1.5 eV": 18, "2 eV": 31, "3 eV": 21, "5 eV": 8.2}, "colour_CIELAB": {"L*": 79, "a*": -2, "b*": 7, "C*": 7}, "sunlight_absorbed_by_an_opaque_piece_percent": 49, "daylight_through_a_10_nm_film_percent": 18, "absorption_of_a_small_sphere_in_water_um2_per_um3": {"400 to 700 nm": 12, "700 to 1350 nm": 3.8}, "mean_interband_ε2_from_800_to_2500_nm": 18}, "structure": {"cell": {"a": 4.163}, "sites": [["Ti", "3c", 0, 0.5, 0.5], ["Au", "1a", 0, 0, 0], ["C", "1b", 0.5, 0.5, 0.5]], "relaxed_in": "r²SCAN", "starting_structure": "a calculated one from the Alexandria database"}, "ground_state": {"method": "r²SCAN", "program": "dft", "energy_above_hull_meV_per_atom": 0, "magnetic_order": "none"}, "notes_on_the_results": {"notes": ["The mean ε₁ first rises through zero at 0.56 eV, but with an ε₂ of 14 that is too damped to count as a plasmon. The lowest zero that is sharp, or has little loss, is the plasmon at 11.01 eV.", "Up to 8 eV, the mean ε₂ of the transitions between bands has 5 peaks, of which the lowest in energy and the most prominent are 27 at 1.1 eV, 31 at 2.0 eV, 22 at 3.0 eV and 16 at 5.6 eV. It is already over 1 at 0.3 eV, the lowest energy that is looked at, so no onset is given. A clear window, in which it stays under 1 just above the plasmon, is looked for only where the plasmon lies under 5 eV.", "Between 0.5 and 5 eV, a small sphere of it in water absorbs with its most prominent peak at 4.80 eV, where its cross-section for each volume is 47 μm² per μm³ and ε is 0.86 + 8.6i. The sphere's plasmon needs ε₁ near −3.5 and a small ε₂."]}, "run_times": {"this_property": ["r²SCAN single point with independent-particle optics (5 atoms, 864 k-points, 38 empty bands): 80 s on 4 vCPUs (AMD EPYC)."]}}